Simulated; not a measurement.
{"formula": "Ag2Ru2O7", "space_group": "C2/m", "property": "effective masses", "method": {"name": "r²SCAN without spin–orbit coupling or phonons, as the bare bands' conductivity masses, averaged over each edge's carriers at 300 K", "program": "The DFT code and BoltzTraP2 26.3.1", "known_error": "We have no test on magnets or on bands as narrow as its electrons', whose masses depend strongly on the functional, and whose real carriers often hop as small polarons."}, "notes": ["A carrier's mass is the harmonic mean over directions.", "The distance to the next band is the least at one k-point, among the states within 0.1 eV of the edge.", "The moments are held in their order, which a real crystal may have lost at 300 K. Another order, even of nearly the same energy, can halve or double a heavy mass.", "The remaining notes are on the crystal's structure and ground state.", "r²SCAN can choose the wrong magnetic order, or give one to a crystal that really has none."], "caution": "Some of these results are doubtful; see the notes after them.", "structure": {"cell": {"a": 6.342, "b": 9.671, "c": 5.59, "beta": 99.81}, "sites": [["Ag", "4g", 0, 0.3124, 0], ["Ru", "4i", 0.2581, 0, 0.3872], ["O", "2c", 0, 0, 0.5], ["O", "4i", 0.4268, 0, 0.6894], ["O", "8j", 0.2261, 0.1532, 0.2147]], "relaxed_in": "r²SCAN", "starting_structure": "a calculated one from the Alexandria database"}, "values": {"electron_mass_mₑ": 5.6, "electron_masses_by_direction_mₑ": {"at 6° from [10−1]": 4.0, "at 13° from [101]": 5.1, "along b": 11}, "electron_density_of_states_mass_mₑ": 6.6, "effective_density_of_conduction_states_at_300_K_per_cm3": 4.3e+20, "distance_to_the_next_conduction_band_of_its_spin_eV": 0.01, "hole_mass_mₑ": 2.4, "hole_masses_by_direction_mₑ": {"at 4° from [10−1]": 1.3, "along b": 3.2, "at 3° from [101]": 5.1}, "hole_density_of_states_mass_mₑ": 5.5, "effective_density_of_valence_states_at_300_K_per_cm3": 3.2e+20, "distance_to_the_next_valence_band_of_its_spin_eV": 0.02}, "ground_state": {"method": "r²SCAN", "program": "dft", "energy_above_hull_meV_per_atom": 40, "magnetic_order": "antiferromagnetic"}, "notes_on_the_results": {"notes": ["The gap of these bands, 0.38 eV, is well under HSE06's, 1.51, but HSE06 can overstate the gaps of such compounds, so either may be the nearer.", "The real crystal may be a metal, without these band edges.", "The magnetic cell is twice as large as the crystal's primitive cell. That folds the bands, so the next band can be the same one, brought from another wavevector.", "The remaining notes are on the crystal's structure and ground state.", "The crystal lies 40 meV per atom above another structure of this formula, one built by analogy with a form of Ag₂Ir₂O₇, in space group Fd-3m.", "Without a U, the gap in r²SCAN of a compound with moments on an open d shell can be several times too narrow.", "The ground state leaves out spin–orbit coupling, which is strong on Ru, and can change or remove the moments, and with them the order and any gap."]}, "run_times": {"this_property": ["r²SCAN single point with band energies, 7 runs (22 atoms, 120 k-points, spin-polarised): from 10 s (bands at 2 k-points) to 74 s (bands at 320 k-points) on 16 vCPUs (AMD EPYC), summing to 5.6 min.", "BoltzTraP2, band interpolation and Boltzmann transport (22 atoms, 14 bands, 606 irreducible k-points): 31 s on 4 vCPUs (AMD EPYC).", "Together these used 92 vCPU-minutes."]}}